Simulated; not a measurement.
{"series": "added Br (1 for each (1×1) cell), on bare close-packed faces of the class: metal", "what_changes": "the material, and with it the slab's cell and thickness", "about": "These values are gathered from the members' own records, and the series may have further members that aren't given here. A pair of members is compared in the methods that have both. The methods disagree on it if two put it in opposite orders, each by more than any stated margin, and it's otherwise too close to tell if one is within that margin. Signs are counted likewise. A percentage is null where the mean size is within the margin. Agreement between methods doesn't show that they're right.", "quantities": [{"quantity": "the mean energy of 1/2 Br₂(g) → Br(surface), in eV", "methods_and_checks": ["r²SCAN+rVV10, on the lowest structures that a search on learned potentials and DFT's relaxations found. A mean or a change counts from the starting surface. RPBE and rev-vdW-DF2 are single points on the r²SCAN+rVV10 structures and lattice, and of those only rev-vdW-DF2 has dispersion. The cell keeps the untreated lattice, so a modified layer can be strained. Energies have no zero-point, thermal or spin–orbit terms, and none is a barrier. Against measurements, r²SCAN+rVV10 overbound atoms on metals by a mean 12% of their bonds (28% for halogens), where RPBE erred by 5%, and its shifts of levels were off by 38%. Both missed our marks."], "members": [{"member": "bare Ag(111), at 13.9 per nm²", "note": "Back bonds broken in the cell: 44. Added atoms that lie beneath a neighbour: 9. Atoms other than H, N, O, S and halogens that lie over 1.2 Å from the starting places that they best match: 7 Ag (up to 5.9 Å; 7 lifted by over 1.5 Å, and at most 5.3). New bonds among the surface's own atoms: 2 Ag–Ag.", "r²SCAN+rVV10": -1.36, "RPBE": -0.78, "rev-vdW-DF2": -1.1}, {"member": "bare Al(111), at 14.5 per nm²", "note": "Back bonds broken in the cell: 24. Added atoms that lie beneath a neighbour: 4. Atoms other than H, N, O, S and halogens that lie over 1.2 Å from the starting places that they best match: 3 Al (up to 6.5 Å; 3 lifted by over 1.5 Å, and at most 5.7).", "r²SCAN+rVV10": -1.89, "RPBE": -1.41, "rev-vdW-DF2": -1.75}, {"member": "bare Cu(111), at 18.2 per nm²", "note": "Back bonds broken in the cell: 38. Added atoms that lie beneath a neighbour: 4. Atoms other than H, N, O, S and halogens that lie over 1.2 Å from the starting places that they best match: 6 Cu (up to 5.3 Å; 5 lifted by over 1.5 Å, and at most 5.1). New bonds among the surface's own atoms: 3 Cu–Cu. Its own record lists a doubt.", "r²SCAN+rVV10": -1.2, "RPBE": -0.55, "rev-vdW-DF2": -1.0}, {"member": "bare Ir(111), at 15.7 per nm²", "note": "Back bonds broken in the cell: 17. Added atoms that lie beneath a neighbour: 5. Atoms other than H, N, O, S and halogens that lie over 1.2 Å from the starting places that they best match: 2 Ir (up to 5.8 Å; 2 lifted by over 1.5 Å, and at most 3.8).", "r²SCAN+rVV10": -1.09, "RPBE": -0.44, "rev-vdW-DF2": -0.92}, {"member": "bare Pd(111), at 15.3 per nm²", "note": "Back bonds broken in the cell: 30. Added atoms that lie beneath a neighbour: 4. Atoms other than H, N, O, S and halogens that lie over 1.2 Å from the starting places that they best match: 4 Pd (up to 5.2 Å; 4 lifted by over 1.5 Å, and at most 4.9). Its own record lists a doubt.", "r²SCAN+rVV10": -1.15, "RPBE": -0.56, "rev-vdW-DF2": -0.98}, {"member": "bare Pt(111), at 15.0 per nm²", "note": "Back bonds broken in the cell: 18. Added atoms that lie beneath a neighbour: 5. Atoms other than H, N, O, S and halogens that lie over 1.2 Å from the starting places that they best match: 2 Pt (up to 5.6 Å; 2 lifted by over 1.5 Å, and at most 3.9). Its own record lists a doubt.", "r²SCAN+rVV10": -1.07, "RPBE": -0.45, "rev-vdW-DF2": -0.91}, {"member": "bare Rh(111), at 16.1 per nm²", "note": "Back bonds broken in the cell: 17. Added atoms that lie beneath a neighbour: 5. Atoms other than H, N, O, S and halogens that lie over 1.2 Å from the starting places that they best match: 2 Rh (up to 5.0 Å; 2 lifted by over 1.5 Å, and at most 3.9). Its own record lists a doubt.", "r²SCAN+rVV10": -1.25, "RPBE": -0.57, "rev-vdW-DF2": -1.07}, {"member": "bare Ru(0001), at 15.9 per nm²", "note": "Back bonds broken in the cell: 17. Added atoms that lie beneath a neighbour: 6. Atoms other than H, N, O, S and halogens that lie over 1.2 Å from the starting places that they best match: 2 Ru (up to 7.3 Å; 2 lifted by over 1.5 Å, and at most 6.4). New bonds among the surface's own atoms: 1 Ru–Ru. Its own record lists a doubt.", "r²SCAN+rVV10": -1.32, "RPBE": -0.72, "rev-vdW-DF2": -1.12}], "agreement": {"margin": 0.03, "all methods": {"on_each_member's_sign": {"agree": 8, "disagree": 0}, "on_each_pair's_order": {"agree": 22, "disagree": 0, "too_close_to_tell": 6}}, "RPBE against r²SCAN+rVV10": {"on_each_member's_sign": {"agree": 8, "disagree": 0}, "on_each_pair's_order": {"agree": 24, "disagree": 0, "too_close_to_tell": 4}, "mean_difference": 0.606, "mean_absolute_difference_as_percent_of_the_mean_size": 47.0, "mean_absolute_difference_in_changes_between_members_as_percent_of_their_mean_size": 25.5}, "rev-vdW-DF2 against r²SCAN+rVV10": {"on_each_member's_sign": {"agree": 8, "disagree": 0}, "on_each_pair's_order": {"agree": 24, "disagree": 0, "too_close_to_tell": 4}, "mean_difference": 0.185, "mean_absolute_difference_as_percent_of_the_mean_size": 14.3, "mean_absolute_difference_in_changes_between_members_as_percent_of_their_mean_size": 14.9}}}, {"quantity": "the change of the work function, in eV", "methods_and_checks": ["r²SCAN+rVV10, on the lowest structures that a search on learned potentials and DFT's relaxations found. A mean or a change counts from the starting surface. RPBE and rev-vdW-DF2 are single points on the r²SCAN+rVV10 structures and lattice, and of those only rev-vdW-DF2 has dispersion. The cell keeps the untreated lattice, so a modified layer can be strained. Energies have no zero-point, thermal or spin–orbit terms, and none is a barrier. Against measurements, r²SCAN+rVV10 overbound atoms on metals by a mean 12% of their bonds (28% for halogens), where RPBE erred by 5%, and its shifts of levels were off by 38%. Both missed our marks. A rebuilt layer's shift of levels depends on the structure that its search ended in, which all the methods share. In 76 such layers a second search moved it by a mean 22% (0.24 eV) in r²SCAN+rVV10, and by up to 2 eV, with a change of sign. It moved 78 plain overlayers' shifts by a mean 4%, and seven of those by 0.05 to 0.5 eV."], "members": [{"member": "bare Ag(111), at 13.9 per nm²", "r²SCAN+rVV10": 1.4, "RPBE": 1.31, "rev-vdW-DF2": 1.13}, {"member": "bare Al(111), at 14.5 per nm²", "r²SCAN+rVV10": 1.19, "RPBE": 1.2, "rev-vdW-DF2": 1.19}, {"member": "bare Cu(111), at 18.2 per nm²", "note": "Its own record lists a doubt.", "r²SCAN+rVV10": 0.84, "RPBE": 0.8, "rev-vdW-DF2": 0.73}, {"member": "bare Ir(111), at 15.7 per nm²", "r²SCAN+rVV10": 1.01, "RPBE": 0.89, "rev-vdW-DF2": 0.71}, {"member": "bare Pd(111), at 15.3 per nm²", "note": "Its own record lists a doubt.", "r²SCAN+rVV10": 0.33, "RPBE": 0.29, "rev-vdW-DF2": 0.1}, {"member": "bare Pt(111), at 15.0 per nm²", "note": "Its own record lists a doubt.", "r²SCAN+rVV10": 0.53, "RPBE": 0.54, "rev-vdW-DF2": 0.36}, {"member": "bare Rh(111), at 16.1 per nm²", "note": "Its own record lists a doubt.", "r²SCAN+rVV10": 1.56, "RPBE": 1.41, "rev-vdW-DF2": 1.18}, {"member": "bare Ru(0001), at 15.9 per nm²", "note": "Its own record lists a doubt.", "r²SCAN+rVV10": 1.16, "RPBE": 1.08, "rev-vdW-DF2": 0.83}], "agreement": {"margin": 0.03, "all methods": {"on_each_member's_sign": {"agree": 8, "disagree": 0}, "on_each_pair's_order": {"agree": 24, "disagree": 1, "too_close_to_tell": 3}}, "RPBE against r²SCAN+rVV10": {"on_each_member's_sign": {"agree": 8, "disagree": 0}, "on_each_pair's_order": {"agree": 27, "disagree": 0, "too_close_to_tell": 1}, "mean_difference": -0.0625, "mean_absolute_difference_as_percent_of_the_mean_size": 6.7, "mean_absolute_difference_in_changes_between_members_as_percent_of_their_mean_size": 13.8}, "rev-vdW-DF2 against r²SCAN+rVV10": {"on_each_member's_sign": {"agree": 8, "disagree": 0}, "on_each_pair's_order": {"agree": 24, "disagree": 1, "too_close_to_tell": 3}, "mean_difference": -0.224, "mean_absolute_difference_as_percent_of_the_mean_size": 22.3, "mean_absolute_difference_in_changes_between_members_as_percent_of_their_mean_size": 29.6}}}]}